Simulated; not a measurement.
{"formula": "LaZrRh", "space_group": "P4/nmm", "property": "plasma frequency and Fermi velocity", "method": {"name": "r²SCAN", "program": "The DFT code and BoltzTraP2 26.3.1", "known_error": "In our tests on 28 metals, its plasma frequencies missed the measured ones by 13% in the median and were mostly too high, most of all in the magnets Fe and FeSn, at 1.7 and 2.6 times the measured."}, "notes": ["BoltzTraP2 interpolated the bands from 354 irreducible k-points. The sums over the Fermi surface are at 300 K, without spin–orbit coupling. The plasma frequency is Drude's, unscreened. All electrons are taken to have one mean free path λ, which isn't calculated. Correlations that make electrons heavier are left out."], "values": {"plasma_frequency_eV": 4.34, "rms_fermi_velocity_1e5_m_per_s": 4.27, "resistivity_times_mean_free_path_1e-16_ohm_m2": 11.7, "lowest_plasma_frequency_eV": 4.15, "highest_plasma_frequency_eV": 4.7, "resistivity_times_mean_free_path_along_best_axis_1e-16_ohm_m2": 10.9, "resistivity_times_mean_free_path_along_worst_axis_1e-16_ohm_m2": 12.2}, "structure": {"origin_choice": 2, "cell": {"a": 4.727, "c": 6.637}, "sites": [["La", "2c", 0.25, 0.25, 0.3829], ["Zr", "2a", 0.75, 0.25, 0], ["Rh", "2c", 0.25, 0.25, 0.8064]], "relaxed_in": "r²SCAN", "starting_structure": "a calculated one from the Open Quantum Materials Database"}, "ground_state": {"method": "r²SCAN", "program": "dft", "energy_above_hull_meV_per_atom": 0, "magnetic_order": "none"}, "notes_on_the_results": {"notes": ["The plasma frequency is 4.15 eV in the ab plane and 4.70 along c, with a root mean square of 4.34. On their own k-mesh, these sums have 0.98 states per eV and atom at the Fermi level.", "The resistivity times λ is 12.2 × 10⁻¹⁶ Ω m² in the ab plane and 10.9 along c, with a harmonic mean of 11.7."]}, "run_times": {"this_property": ["r²SCAN single point with band energies, 2 runs (6 atoms, 294 k-points): 13 s (bands at 60 k-points) and 14 s (bands at 144 k-points) on 4 vCPUs (AMD EPYC).", "r²SCAN single point with band energies, 3 runs (6 atoms, 294 k-points): from 9 s (bands at 354 k-points) to 12 s (bands at 320 k-points) on 16 vCPUs (AMD EPYC), summing to 31 s.", "BoltzTraP2, band interpolation and Boltzmann transport, 3 runs (6 atoms, 5 bands): from 4 s (354 irreducible k-points) to 5 s (144 irreducible k-points) on 4 vCPUs (Intel Xeon), summing to 14 s.", "Together these used 11 vCPU-minutes."]}}